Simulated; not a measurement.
{"formula": "Ta3CP", "space_group": "Cmcm", "property": "plasma frequency and Fermi velocity", "method": {"name": "r²SCAN", "program": "The DFT code and BoltzTraP2 26.3.1", "known_error": "In our tests on 28 metals, its plasma frequencies missed the measured ones by 13% in the median and were mostly too high, most of all in the magnets Fe and FeSn, at 1.7 and 2.6 times the measured."}, "notes": ["BoltzTraP2 interpolated the bands from 1680 irreducible k-points. The sums over the Fermi surface are at 300 K, without spin–orbit coupling. The plasma frequency is Drude's, unscreened. All electrons are taken to have one mean free path λ, which isn't calculated. Correlations that make electrons heavier are left out."], "structure": {"cell": {"a": 3.312, "b": 10.463, "c": 8.014}, "sites": [["Ta", "4c", 0, 0.0674, 0.25], ["Ta", "8f", 0, 0.3637, 0.0603], ["C", "4a", 0, 0, 0], ["P", "4c", 0, 0.7434, 0.25]], "relaxed_in": "r²SCAN", "starting_structure": "a calculated one from the Alexandria database"}, "values": {"plasma_frequency_eV": 5.01, "rms_fermi_velocity_1e5_m_per_s": 5.33, "resistivity_times_mean_free_path_1e-16_ohm_m2": 11.2, "lowest_plasma_frequency_eV": 3.95, "highest_plasma_frequency_eV": 6.26, "resistivity_times_mean_free_path_along_best_axis_1e-16_ohm_m2": 8.16, "resistivity_times_mean_free_path_along_worst_axis_1e-16_ohm_m2": 16.6}, "ground_state": {"method": "r²SCAN", "program": "dft", "energy_above_hull_meV_per_atom": 74, "magnetic_order": "none"}, "notes_on_the_results": {"notes": ["The plasma frequency is 6.26 eV along c, 4.52 along a and 3.95 along b, with a root mean square of 5.01. On their own k-mesh, these sums have 0.47 states per eV and atom at the Fermi level.", "The resistivity times λ is 8.16 × 10⁻¹⁶ Ω m² along c, 11.9 along a and 16.6 along b, with a harmonic mean of 11.2."]}, "run_times": {"this_property": ["r²SCAN single point with band energies, 7 runs (10 atoms, 324 k-points): from 7 s (bands at 264 k-points) to 16 s (bands at 1,680 k-points) on 16 vCPUs, summing to 88 s.", "BoltzTraP2, band interpolation and Boltzmann transport, 4 runs (10 atoms, 7 bands): from 6 s (114 irreducible k-points) to 17 s (1,680 irreducible k-points) on 4 vCPUs (Intel Xeon), summing to 37 s.", "Together these used 26 vCPU-minutes."]}}